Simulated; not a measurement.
{"formula": "Na2S2", "space_group": "P-62m", "property": "elastic stiffness", "method": {"name": "r²SCAN, from the stresses under strains of about 1% with the atoms relaxed, at 0 K", "program": "dft", "known_error": "In our tests of r²SCAN on semiconductors and insulators without moments, the bulk modulus was typically 6% from the measured one (167 crystals), and the shear modulus 4%, mostly too high (57)."}, "notes": ["The constants are the independent ones, in Voigt's notation, with x along a and y in the plane of a and b.", "The first three moduli are a polycrystal's, as Hill's means of Reuss's and Voigt's bounds, and they give the sound speeds and the Debye temperature. The hydrostatic bulk modulus is a single crystal's, in the limit of zero pressure. The minimum conductivity is Cahill's estimate of what vibrations alone would carry in the same solid fully disordered, at high temperature, and isn't the crystal's.", "An elastically stable crystal can still have unstable vibrations.", "The remaining notes are on the crystal's structure and ground state.", "The gap in r²SCAN is typically 20 to 30% too narrow, by our tests."], "values": {"bulk_modulus_GPa": 29.8, "shear_modulus_GPa": 15.4, "young_modulus_GPa": 39.3, "poisson_ratio": 0.28, "elastically_stable": true, "elastic_constants_GPa": {"C11": 54.5, "C12": 21.6, "C13": 11.2, "C33": 71.0, "C44": 10.3}, "density_g_per_cm3": 2.05, "hydrostatic_bulk_modulus_GPa": 29.8, "bulk_modulus_bounds_GPa": [29.8, 29.8], "shear_modulus_bounds_GPa": [14.3, 16.5], "universal_anisotropy_index": 0.78, "bulk_over_shear_modulus": 1.94, "young_moduli_along_x_y_z_GPa": [45.3, 45.3, 67.7], "linear_compressibilities_along_x_y_z_per_TPa": [11.6, 11.6, 10.4], "longitudinal_sound_speed_km_per_s": 4.95, "transverse_sound_speed_km_per_s": 2.74, "mean_sound_speed_km_per_s": 3.05, "debye_temperature_K": 323, "minimum_lattice_thermal_conductivity_W_per_m_K": 0.73}, "measured": ["Measured: density 2.01 g/cm³ (α, Na2O2 type)."], "structure": {"cell": {"a": 7.587, "c": 5.364}, "sites": [["Na", "3f", 0.3102, 0, 0], ["Na", "3g", 0.644, 0, 0.5], ["S", "2e", 0, 0, 0.3016], ["S", "4h", "1/3", "2/3", 0.1999]], "relaxed_in": "r²SCAN", "starting_structure": "a calculated one from the Materials Project"}, "ground_state": {"method": "r²SCAN", "program": "dft", "energy_above_hull_meV_per_atom": 0, "magnetic_order": "none"}, "run_times": {"this_property": ["r²SCAN relaxation in a fixed cell for the elastic constants, 2 runs (12 atoms, 96 k-points, 3 steps): 14 to 15 s each on 4 vCPUs (AMD EPYC).", "r²SCAN relaxation in a fixed cell for the elastic constants, 2 runs (12 atoms, 96 k-points): 11 s (3 steps) and 17 s (4 steps) on 16 vCPUs (AMD EPYC).", "Together these used 9.4 vCPU-minutes."]}}